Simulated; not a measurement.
{"formula": "Li6Sr3Nb2O11", "space_group": "Pmma", "property": "lattice thermal conductivity", "of": {"temperature_K": 300}, "method": {"name": "the phonons' Boltzmann equation with three-phonon, four-phonon and isotope scattering, and wave-like tunnelling between branches, on forces from r²SCAN", "program": "The DFT code, phono3py 4.13 and FourPhonon 1.3, with our own scripts for the force constants", "known_error": "In our test of r²SCAN near 300 K on 7 crystals with such strongly damped phonons, it was typically a factor of 1.4 from the measured value, and mostly too low."}, "notes": ["The conductivity is a mean over directions, for the perfect lattice as it is at 0 K, whether or not that survives to this temperature.", "The force constants were fitted to the forces in 36 randomly displaced supercells, with Born charges found by perturbation theory with r²SCAN.", "The strongest bonds set the cubic forces' share, which says little of a loosely held atom.", "The carriers' medians are weighted by the heat that each mode carries, and that of the free path needn't be the product of the other two. These medians follow whichever modes still carry the heat, so more scattering can raise them.", "Branches are counted from the lowest at each wavevector.", "The phonons' mesh has 105 wavevectors, and a listed mode's share of the heat is that of all its equivalent wavevectors together. The modes nearest Γ also stand for the longer waves that the mesh misses, so their shares, and those of the lowest frequencies, depend on the mesh.", "Tunnelling between branches is in the conductivity, and is left out of the shares of the heat and of the medians.", "An element's sites are numbered in the order in which the structure lists them.", "Wavevectors q are in the reciprocal axes of the conventional cell.", "The remaining notes are on the crystal's structure and ground state.", "In a wide-gap oxide of Ti, V, Nb, Ta, Mo or W, the gap in r²SCAN is typically 0 to 15% below the measured edge of absorption, by our tests."], "caution": "Some of these results are doubtful; see the notes after them.", "values": {"conductivity_W_per_m_K": 2.3, "conductivity_by_axis_W_per_m_K": {"a": 2.5, "b": 2.4, "c": 2.1}, "isotopically_pure_conductivity_W_per_m_K": 2.3, "conductivity_in_100_nm_grains_W_per_m_K": 2.0, "conductivity_by_axis_within_one_100_nm_grain_W_per_m_K": {"a": 2.2, "b": 1.9, "c": 1.8}, "frequency_below_which_heat_is_carried_in_100_nm_grains_cm-1": {"50%": 68, "90%": 197}, "percent_of_heat_by_the_lowest_three_branches_in_100_nm_grains": 62, "lattice_thermal_diffusivity_mm2_per_s": 0.84, "isochoric_heat_capacity_MJ_per_m3_K": 2.76, "heat_carriers": {"median_free_path_nm": 17, "median_speed_km_per_s": 3.2, "median_lifetime_ps": 4.9, "percent_of_heat_capacity_that_carries_half_the_heat": 0.52}, "frequency_below_which_heat_is_carried_cm-1": {"50%": 56, "90%": 169}, "percent_of_heat_by_frequency_cm-1": {"0 to 50": 32, "50 to 100": 51, "100 to 150": 6, "150 to 200": 4, "200 to 250": 1, "250 to 300": 1, "300 to 350": 1, "over 350": 5}, "percent_of_heat_by_branch": {"1": 21, "2": 30, "3": 17, "4": 6, "5": 7, "6": 1, "7 to 132": 18}, "modes_that_carry_the_most_heat": [{"branch": 3, "at": "q = (0, 1/5, 0)", "equivalent_wavevectors": 2, "frequency_cm-1": 53, "speed_km_per_s": 6.2, "lifetime_ps": 14, "percent_of_heat": 7.5}, {"branch": 2, "at": "q = (0, 1/5, 1/7)", "equivalent_wavevectors": 4, "frequency_cm-1": 43, "speed_km_per_s": 3.6, "lifetime_ps": 13, "percent_of_heat": 4.4}, {"branch": 3, "at": "q = (0, 0, 1/7)", "equivalent_wavevectors": 2, "frequency_cm-1": 53, "speed_km_per_s": 6.2, "lifetime_ps": 7.5, "percent_of_heat": 4.2}, {"branch": 2, "at": "q = (1/3, 0, 0)", "equivalent_wavevectors": 2, "frequency_cm-1": 38, "speed_km_per_s": 3.6, "lifetime_ps": 12, "percent_of_heat": 3.5}, {"branch": 3, "at": "q = (0, 1/5, 1/7)", "equivalent_wavevectors": 4, "frequency_cm-1": 69, "speed_km_per_s": 5.4, "lifetime_ps": 4.5, "percent_of_heat": 3.4}, {"branch": 2, "at": "q = (1/3, 1/5, 1/7)", "equivalent_wavevectors": 8, "frequency_cm-1": 56, "speed_km_per_s": 3.2, "lifetime_ps": 5.6, "percent_of_heat": 3.1}, {"branch": 2, "at": "q = (1/3, 1/5, 0)", "equivalent_wavevectors": 4, "frequency_cm-1": 49, "speed_km_per_s": 3.2, "lifetime_ps": 9.1, "percent_of_heat": 3.0}, {"branch": 1, "at": "q = (1/3, 1/5, 1/7)", "equivalent_wavevectors": 8, "frequency_cm-1": 54, "speed_km_per_s": 3.0, "lifetime_ps": 6.0, "percent_of_heat": 2.9}], "heat_capacity_weighted_anharmonic_linewidth_percent_of_frequency": 4.9, "cubic_forces_at_classical_thermal_displacements_percent_of_harmonic": 18, "four_phonon_percent_of_heat_carrying_phonons_scattering": 7, "tunnelling_percent_of_conductivity": 27}, "structure": {"cell": {"a": 10.56, "b": 8.325, "c": 5.815}, "sites": [["Li", "4g", 0, 0.3557, 0], ["Li", "4k", 0.25, 0.1459, 0.1498], ["Li", "4k", 0.25, 0.3153, 0.7808], ["Sr", "2e", 0.25, 0, 0.6176], ["Sr", "4h", 0, 0.2635, 0.5], ["Nb", "2a", 0, 0, 0], ["Nb", "2f", 0.25, 0.5, 0.2615], ["O", "2f", 0.25, 0.5, 0.9427], ["O", "4i", 0.1069, 0, 0.2815], ["O", "4j", 0.0604, 0.5, 0.2509], ["O", "4k", 0.25, 0.3012, 0.43], ["O", "8l", 0.1108, 0.1743, 0.8684]], "relaxed_in": "r²SCAN", "starting_structure": "a measured one from the Crystallography Open Database"}, "ground_state": {"method": "r²SCAN", "program": "dft", "energy_above_hull_meV_per_atom": 0, "magnetic_order": "none"}, "notes_on_the_results": {"notes": ["The conductivity would be 6% higher without four-phonon scattering, and unchanged in the relaxation-time approximation.", "Our own correction for the longest sound waves, which phono3py's mesh samples poorly, gives 15% of the conductivity.", "The grains' walls are taken to scatter every phonon. The conductivity in grains includes 0.62 W/(m K) of tunnelling, which was calculated again with the walls' scattering added to the modes' widths. The values by axis within one grain include tunnelling.", "Tunnelling isn't calculated again for the mean values without four-phonon scattering and with one isotope of each element, but is held at 0.62 W/(m K).", "By the fitted force constants, the lowest optical mode at Γ is 67 cm⁻¹, with 45% of its kinetic energy on Sr (44% on Sr2), 37% on O (14% on O1 and 12% on O3) and 15% on Nb (11% on Nb1); and the lowest mode of the waves that double the cell, at q = (1/2, 0, 0), is 53 cm⁻¹, moving the atoms mostly along c, with 43% of its kinetic energy on Sr (35% on Sr2), 26% on O and 25% on Nb (13% on Nb2 and 13% on Nb1). A mode can be low because its atoms are heavy, so these shares needn't show which atom is held most loosely.", "At 300 K its phonons are strongly damped. Heat then also shifts their frequencies, which is left out, and can change the value by a third or more.", "A separate calculation of its harmonic spectrum, by frozen waves, found no imaginary mode at its own wavevectors."]}, "run_times": {"this_property": ["Drawing of randomly displaced supercells: 3 s on 4 vCPUs (AMD EPYC).", "r²SCAN single point, 40 runs: from 8 s (132 atoms, 3 k-points) to 58 s (220 atoms, 6 k-points) on 16 vCPUs, summing to 17 min.", "r²SCAN DFPT permittivity and Born charges with their ground state (44 atoms, 24 k-points, further k-points of its own for the field's response): 27 s on 16 vCPUs (AMD EPYC).", "phono3py and FourPhonon, phonon Boltzmann transport with three-phonon scattering and randomly sampled four-phonon processes, after a fit of force constants to given forces (44 atoms, 105 three-phonon q-points): 7.6 min on 16 vCPUs (AMD EPYC).", "Together these used 6.6 vCPU-hours."]}}